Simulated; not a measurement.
{"molecule": "SbCl2(SH)", "what": "The cross section and rate for the ionisation of dichloro(sulfanyl)antimony by electrons, with its polarisability, in the gas", "formula": "HCl2SSb", "ligands": {"SH": "sulfanyl"}, "about": "Each species is calculated as one molecule in vacuum, in its lowest form found. Molecules are chosen to fill series, and some have never been made.", "series": ["The ions of MCl2(SH), in the gas", "The ions of SbCl2X, in the gas", "The ions of SbCl₃₋ₙ(SH)ₙ, in the gas"], "method": {"structure": "The lowest form found of the neutral, a singlet, from starts that the learned potential OrbMol-v2 proposed. It was relaxed in ωB97X-D3(BJ), in PySCF.", "cross_section": "The binary-encounter-Bethe (BEB) model of Kim and Rudd (Phys. Rev. A 50, 3954), a formula with no fitted constant, on the binding and kinetic energies of Hartree–Fock orbitals from PySCF 2.15.1. Those are in def2-TZVP. The level with the largest share (95%) of the orbital that ωB97X-D3(BJ)'s ion lacks is moved to ωB97M-V's vertical ionisation energy, as is any that lies above that, and the others keep Hartree–Fock's energies, which are often too deep. The rates depend strongly on those levels, so they're rougher than the peak. It's the total over all the ions that a collision gives, but leaves out excitation followed by autoionisation. Orbitals of like energies are listed together. Atoms beyond Ne have that basis uncontracted, and SBKJC core potentials, after Huo and Kim (Chem. Phys. Lett. 319, 576). Ionisation from those cores is left out.", "on_G₀W₀'s_levels": "The same sum, on ωB97X-D3(BJ)'s orbitals in that basis, with their binding energies from PySCF's G₀W₀ (density-fitted, by analytic continuation), and with no level moved. Each estimates a band of the photoelectron spectrum, without spin–orbit coupling, though beyond about 20 eV a real band often breaks up into satellites. Levels that DFT puts deeper than 40 eV only keep DFT's energies, and are marked so. A level's make-up is Löwdin's, in the free atoms' orbitals.", "dipole_and_polarisability": "ωB97M-V without its VV10 term, in PySCF, with all electrons in x2c-TZVPPall and diffuse functions. The polarisability is the electronic part alone, from the dipole in small static fields."}, "checks_against_measurements": ["On 13 measured peak cross sections of main-group molecules (etchants, CO2 and halides of Si, Ga, Ge and Sn), BEB on Hartree–Fock's levels is off by a mean of 1.54 Å² (20.6%), and it misses the limits that were set beforehand (20% in values, 50% in their differences, and 85% of those with the right sign). Its mean signed error is -9.8%, and its largest is 3.71 Å². Its differences between related molecules are 38% off, and 10 of the 11 that are clearly not zero have the right sign. On those 13, BEB on G₀W₀'s levels is off by 22.7%, and misses the limits too. On 7 more (alcohols, oxides of nitrogen and C2H2), which are too few to judge, the two are off by 12.5% and 20.6%, or 16.1% and 19.5% with a rough value for SiMe4.", "The rates, and the cross sections away from the peak, aren't checked.", "On 240 measured photoelectron bands up to 20 eV, of 50 small closed-shell molecules with no metal (matched in order), G₀W₀ is off by a mean of 0.24 eV (1.6%) and at most 1.0 eV, which passes the limit of 3% that was set beforehand. On 58 measured first bands of closed shells, many with heavy atoms, G₀W₀ is off by a mean of 0.15 eV (1.3%) and at most 0.5 eV, which passes the limit of 3% that was set beforehand. Radicals' aren't checked.", "On 16 measured polarisabilities (of hydrides, halides, three metallocenes and OsO4), ωB97M-V is off by a mean of 0.31 Å³ (3.6%), which passes the limit of 6% that was set beforehand, as do its trends. It had no case like this one, so this counts as unchecked."], "vertical_ionisation_energy_eV": {"ωB97M-V": 10.1, "PBE0-D3(BJ)": 9.94, "r²SCAN-D4": 9.81, "B2GP-PLYP-D3(BJ)": 10.03, "CCSD(T)": 10.14}, "Hartree–Fock_orbitals_[binding_eV,kinetic_eV,electrons]": [[10.5, 17.7, 2], [10.8, 19.2, 2, "moved to the ionisation energy"], [12.4, 21.7, 2], [12.4, 24.3, 2], [12.9, 22.4, 2], [13.6, 20.1, 2], [13.9, 18.6, 2], [14.6, 20.2, 2], [15.7, 17.9, 2], [19.7, 13.3, 2], [26.8, 11.6, 2], [29.4, 14.6, 2], [30.2, 12.6, 2]], "BEB_cross_section_Å²": {"12 eV": 0.57, "15 eV": 2.39, "20 eV": 6.0, "30 eV": 10.5, "50 eV": 13.7, "70 eV": 14.1, "100 eV": 13.2, "200 eV": 9.96, "500 eV": 5.6, "1000 eV": 3.33}, "its_peak": {"eV": 64, "Å²": 14.1}, "BEB_rate_coefficient_for_Maxwellian_electrons_m³_per_s": {"kT = 2 eV": {"value": 3.6e-16, "with_the_methods'_highest_and_lowest_ionisation_energies": [3.6e-16, 3.9e-16]}, "kT = 3 eV": {"value": 3.2e-15, "with_the_methods'_highest_and_lowest_ionisation_energies": [3.1e-15, 3.3e-15]}, "kT = 5 eV": {"value": 2.1e-14, "with_the_methods'_highest_and_lowest_ionisation_energies": [2.1e-14, 2.1e-14]}, "kT = 10 eV": {"value": 1.1e-13, "with_the_methods'_highest_and_lowest_ionisation_energies": [1.1e-13, 1.1e-13]}}, "on_G₀W₀'s_levels": {"G₀W₀_levels_[binding_eV,kinetic_eV,electrons,make-up]": [[10.3, 19.2, 2, "36% Cl 3p, 26% Sb 5p"], [10.3, 19.7, 2, "85% S 3p"], [11.7, 23.4, 4, "84% Cl 3p"], [12.1, 22.3, 2, "93% Cl 3p"], [12.7, 19.7, 2, "74% Cl 3p"], [13.1, 18.1, 2, "49% Cl 3p, 29% S 3p"], [13.8, 20.1, 2, "73% Cl 3p"], [14.8, 17.9, 2, "46% S 3p"], [18.1, 13.4, 2, "48% Sb 5s, 21% Cl 3p"], [23.1, 11.9, 2, "65% S 3s"], [24.9, 14.8, 2, "91% Cl 3s"], [25.7, 12.2, 2, "74% Cl 3s"]], "BEB_cross_section_Å²": {"12 eV": 0.623, "15 eV": 2.98, "20 eV": 6.97, "30 eV": 11.9, "50 eV": 15.3, "70 eV": 15.5, "100 eV": 14.5, "200 eV": 10.8, "500 eV": 6.03, "1000 eV": 3.58}, "its_peak": {"eV": 62, "Å²": 15.6}, "BEB_rate_coefficient_for_Maxwellian_electrons_m³_per_s": {"kT = 2 eV": 4.3e-16, "kT = 3 eV": 3.7e-15, "kT = 5 eV": 2.4e-14, "kT = 10 eV": 1.2e-13}, "agreement": "Its first level, at 10.29 eV, is 2% above ωB97M-V's vertical ionisation energy without its spin–orbit shift. Its peak is 11% above that on Hartree–Fock's levels, and its rate at kT = 3 eV is 18% above theirs."}, "in_ωB97M-V": {"dipole_moment_D": 1.8, "mean_polarisability_Å³": 13.6}, "atoms_in_ωB97X-D3(BJ)_Å": "Sb 0.000 0.000 0.000; Cl 0.963 -1.790 1.139; Cl 1.596 1.562 0.665; S -1.659 0.544 1.618; H -0.789 0.529 2.638", "run_times": ["ωB97X-D3(BJ) relaxations of a neutral species, with its vibrations, and its single points in four functionals and with spin–orbit coupling, and its ions at that structure, its Hartree–Fock orbitals and its dipole in small fields, in PySCF (5 atoms): 479 s on 4 vCPUs (AMD EPYC).", "ωB97X-D3(BJ) single points of a neutral and its cation, with the neutral's Hartree–Fock orbitals and G0W0 levels, in PySCF (5 atoms): 91 s on 4 vCPUs (AMD EPYC)."]}